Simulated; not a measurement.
{"formula": "GaAl3Sb4", "space_group": "P-43m", "property": "point defect", "of": {"defect": "O on Sb's site"}, "method": {"name": "r²SCAN+rVV10 supercell at one k-point, searched from several starting structures in PBEsol, corrected for its size, and set against HSE06's band edges", "program": "VASP 6.6.1, with our DFT code for the band edges and the permittivity, and pydefect 0.10.1 for the correction", "known_error": "Twenty donors' levels were 0.15 eV from measured ones on average, but the seven deeper than 0.1 eV were 0.4 off and the worst 1.4; formation energies were 0.5 eV off for Schottky and Frenkel pairs, nearly all in halides, and a like calculation of neutral oxygen vacancies was 0.8 eV off."}, "notes": ["Charges from +1 to −1 were calculated, in a supercell of 48 atoms whose images lie 10.6 Å apart. There, at one mean-value k-point, away from Γ, VASP relaxed nine defect structures with PBEsol, and then, with r²SCAN+rVV10, the best at each charge that the defect held. A relaxation stops, often at its first step in the second functional, once it is predicted to gain under 4 meV more in the first or 8 meV in the second, and that gain is counted. One that runs out of steps may have up to 50 meV left. The size correction (after Kumagai and Oba) uses a static permittivity of 12.5.", "O₂ is taken as no richer than at 1000 K and 1 bar, and all else is at 0 K.", "Only the nearest neighbours are listed, so longer bonds may be left out.", "The remaining notes are on the crystal's structure and ground state.", "Without spin–orbit coupling, a narrow gap in r²SCAN+rVV10 of a compound of Sb, Te, Hg or Tl can be too wide as well as too narrow.", "With spin–orbit coupling a gap in r²SCAN+rVV10 is usually too narrow, so it needn't be nearer the real one than the gap without."], "values": {"host_band_gap_eV": 1.12, "stable_charges": [1, -1], "further_charges_may_be_stable": true, "transition_levels": [{"charges": "+1/-1", "above_valence_band_eV": 0.6, "below_conduction_band_eV": 0.53}], "formation_energy_with_fermi_level_at_valence_band_top_eV": {"+1": 2.79, "0": 3.44, "-1": 3.98}, "formation_energy_with_fermi_level_in_mid_gap_eV": 3.35, "growth_for_these_energies": {"favours_the_defect": "most", "chemical_potentials_from_elements_at_0_K_eV": {"O": -5.57, "Sb": -0.41}, "in_equilibrium_with": ["elemental Ga", "solid AlSb from the Materials Project", "solid Al₂O₃ from the Materials Project"]}, "capture_of_a_carrier": {"charge_before": 0, "captures": "electron", "zero_phonon_line_eV": 0.58, "relaxation_energy_eV": 0.55, "mean_phonon_energy_meV": 15, "huang_rhys_factor": 36.5, "classical_barrier_to_nonradiative_capture_eV": 0.0, "emission_peak_if_radiative_eV": null, "emission_width_at_300_K_eV": null}}, "structure": {"cell": {"a": 6.146}, "sites": [["Ga", "1a", 0, 0, 0], ["Al", "3c", 0, 0.5, 0.5], ["Sb", "4e", 0.2494, 0.2494, 0.2494]], "relaxed_in": "r²SCAN+rVV10", "starting_structure": "an ordered model of a disordered alloy, made by putting other elements into a structure from the Materials Project or the Crystallography Open Database and relaxing it with the learned potential PET-OMat"}, "ground_state": {"method": "r²SCAN+rVV10", "program": "our DFT code", "energy_above_hull_meV_per_atom": 2, "magnetic_order": "none"}, "notes_on_the_results": {"notes": ["Aligned by the mean electrostatic potential, HSE06's valence-band top lies 0.19 eV below r²SCAN+rVV10's, and its conduction-band bottom 0.18 eV above r²SCAN+rVV10's, whose gap is 0.75 eV with the supercell's settings. These values leave out spin–orbit coupling, which narrows the ground state's gap by 0.21 eV. Unless it is said below, a deep level stays put while those edges move, so its depth changes by that edge's shift.", "The level (+1/−1) takes more than one electron at once, but there the charge 0 lies 0.05 eV higher, so near that a negative U isn't shown.", "At a charge of +1, it has 3 Al at 1.93 Å, where Sb had 1 Ga at 2.65 Å and 3 Al at 2.66 Å, and lies 0.7 Å off the site. At a charge of −1, it has 3 Al at 1.87 to 1.95 Å, where Sb had 1 Ga at 2.65 Å and 3 Al at 2.66 Å, and lies 0.9 Å off the site, and one Al atom has moved 1.1 Å towards the defect's site.", "These energies put the crystal 2 meV per atom above its competing phases of other formulas, which is within the functional's error, so it is taken as level with them, which narrows the chemical potentials' range or fixes them.", "At a charge of 0 the defect can capture an electron from the conduction-band bottom, which frees 0.58 eV. The atoms then move, by 8.7 amu^½ Å in mass-weighted distance, and give 0.55 eV to phonons, so the emission peaks at 0.03 eV. By the forces that set off that motion, the phonons' mean energy is 15 meV, and so the Huang–Rhys factor is 37. That makes the band 0.22 eV wide at half its height in the cold, and 0.40 eV at 300 K. The two states' parabolas cross 0.00 eV up, which is the classical barrier to capture without light. Any error in HSE06's gap passes into these energies. This capture is at the level (0/−1), 0.54 eV above the valence-band top and 0.58 eV below the conduction-band bottom. That isn't among the levels above, since the state at a charge of 0 misses being stable by 0.05 eV where it comes nearest. In that state, with one unpaired electron and 47% of the atoms' spin on one Ga, it has 3 Al at 1.92 Å, where Sb had 1 Ga at 2.65 Å and 3 Al at 2.66 Å, and lies 0.7 Å off the site. Stiff modes rule the phonons' mean energy, so the Huang–Rhys factor is a lower bound. By these energies so much of what the capture frees goes to phonons that it would hardly give light, so its peak and width are only for information. In our tests in GaN, this method's emission peaks were 0.15 to 0.9 eV too low."]}, "run_times": {"this_property": ["Our DFT code, r²SCAN single point, 2 runs (8 atoms): 5 s (54 k-points) and 8 s (256 k-points) on 4 vCPUs (AMD EPYC).", "Our DFT code, r²SCAN single point with band energies, 3 runs (8 atoms, 5×5×5 k-mesh): from 6 s (bands at 4 k-points) to 11 s (bands at 36 k-points) on 4 vCPUs (AMD EPYC), summing to 23 s.", "Our DFT code, HSE06 single point (8 atoms, 54 k-points): 17 s on 16 vCPUs (AMD EPYC).", "Our DFT code, r²SCAN DFPT Γ-point phonons, permittivity and Born charges with their ground state (8 atoms, 5×5×5 k-mesh, 7×7×7 k-mesh for the density and further k-points of its own for the field's response): 27 s on 16 vCPUs (AMD EPYC).", "pydefect, finite-size charge corrections, 10 runs: 2 to 3 s each on 4 vCPUs (AMD EPYC), summing to 24 s.", "Its runs, timed or not, include those on the perfect crystal, and any on an element, but not those behind its hull of competing phases."]}}